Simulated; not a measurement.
{"formula": "Cr3RhTe8", "space_group": "R-3m", "property": "electric field gradients and quadrupole couplings", "method": {"name": "r²SCAN+rVV10", "program": "dft", "known_error": "In our tests on 74 crystals, none a known magnet or with a U, 83 quadrupole couplings lay typically 10% from the measured ones, but small ones can be far off, and in four salts with nearly degenerate d orbitals Fe's Mössbauer splittings were mostly 1.6 to 3 times too large."}, "notes": ["The gradients are for atoms at rest. Vzz is the tensor's principal value of largest size. A coupling is the size of eQVzz/h, for the isotope's tabulated quadrupole moment Q (Stone, IAEA, INDC(NDS)-0833, 2021). A site's number counts its element's sites in the structure's order.", "Spin–orbit coupling is left out, which can move the gradients at and beside Te. In our tests it moved some heavy elements' by next to nothing, and Bi's in Bi₂Se₃ by over half.", "The gradients are those of the magnetic state, whose order, uneven filling of the orbitals or slight distortion can give a site a gradient or an asymmetry that the structure's symmetry forbids. Where it makes a site's atoms differ, the largest is given. An NQR line leaves out the hyperfine field of that order, which would split it.", "The remaining notes are on the crystal's structure and ground state.", "r²SCAN+rVV10 can give a metal moments that are too large, or that the real one lacks, and can choose the wrong order."], "caution": "Some of these results are doubtful; see the notes after them.", "structure": {"cell": {"a": 7.532, "c": 19.215}, "sites": [["Cr", "9d", 0.5, 0, 0.5], ["Rh", "3b", 0, 0, 0.5], ["Te", "6c", 0, 0, 0.2495], ["Te", "18h", 0.1651, 0.8349, 0.5817]], "relaxed_in": "r²SCAN+rVV10", "starting_structure": "a calculated one from the Alexandria database"}, "values": {"sites": {"Cr": {"Vzz_1e21_V_per_m2": -0.92, "asymmetry": 0.64, "Vzz_axis": "at 48° to its shortest bond (to Te)", "isotope": "53Cr", "quadrupole_coupling_size_MHz": 3.34, "highest_NQR_line_MHz": 1.78}, "Rh": {"Vzz_1e21_V_per_m2": -2.29, "asymmetry": 0.02}, "Te1": {"Vzz_1e21_V_per_m2": -13.3, "asymmetry": 0.01}, "Te2": {"Vzz_1e21_V_per_m2": 19.4, "asymmetry": 0.81}}}, "ground_state": {"method": "r²SCAN+rVV10", "program": "dft", "energy_above_hull_meV_per_atom": 67, "magnetic_order": "ferromagnetic"}, "notes_on_the_results": {"notes": ["By Löwdin's projections, Cr's d orbitals hold 4.96 electrons, and dxy + dx²−y² − (dxz + dyz)/2 − dz² is +0.01, with z along the axis of Vzz. These counts move charge from anions to cations, so they compare only between sites with like neighbours, and to about 0.03 electron. A positive imbalance makes Vzz more positive, but uneven p orbitals, which aren't counted, often outweigh it.", "At Rh, Te1 and Te2, a coarser mesh of k-points may change the gradient by up to a quarter, or by 0.04 × 10²¹ V/m² where it is small.", "Where the asymmetry is near 1, Vzz's sign and axis say little.", "The remaining notes are on the crystal's structure and ground state.", "The crystal's relaxation began in space group C2/m with 12 atoms in the primitive cell, and ended within 0.03 Å of the higher symmetry of space group R-3m."]}, "run_times": {"this_property": ["r²SCAN+rVV10 single point with electric field gradients, 2 runs (12 atoms, spin-polarised): 87 s (300 k-points) and 2.4 min (576 k-points) on 16 vCPUs (Intel Xeon).", "r²SCAN+rVV10 single point (12 atoms, 384 k-points, spin-polarised): 2.4 min on 16 vCPUs (Intel Xeon).", "Together these used 99 vCPU-minutes."]}}